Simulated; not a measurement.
{"formula": "Ge3N4", "space_group": "P31c", "property": "quasiparticle band gap", "method": {"name": "G₀W₀ from r²SCAN, without phonons or spin–orbit coupling, but for the values that name the coupling", "program": "dft", "known_error": "In our tests on 44 semiconductors without heavy atoms, none an oxide, G₀W₀ from r²SCAN missed the measured band gap by 0.15 eV on average, and was more often too wide."}, "notes": ["For the gap with spin–orbit coupling, each band edge is moved as the coupling moves it in r²SCAN.", "Excitons absorb light below this gap: by some tens of meV in a covalent semiconductor, by up to several tenths of an eV in an oxide, and by 1 to 4 eV where molecular ions or separate groups, such as NO₂⁻ or VO₄³⁻, hold them.", "The DFT code gives the quasiparticle levels, and our own scripts extrapolate them in plane waves and k-points and interpolate them onto a denser mesh of k-points.", "Coordinates of k are in the reciprocal axes of the conventional cell."], "structure": {"cell": {"a": 8.215, "c": 5.94}, "sites": [["Ge", "6c", 0.0823, 0.5115, 0], ["Ge", "6c", 0.0859, 0.8326, 0.2963], ["N", "2a", 0, 0, 0.2972], ["N", "2b", "1/3", "2/3", 0.9391], ["N", "6c", 0.0032, 0.6835, 0.0428], ["N", "6c", 0.0447, 0.3884, 0.2722]], "relaxed_in": "r²SCAN", "starting_structure": "a calculated one from the Materials Project"}, "values": {"band_gap_eV": 4.09, "gap_type": "indirect, but nearly direct", "valence_top_at": "M", "conduction_bottom_at": "Γ", "least_direct_gap_eV": 4.14, "least_direct_gap_at": "Γ", "numerical_error_eV": 0.05, "quasiparticle_weight_at_valence_top": 0.78, "quasiparticle_weight_at_conduction_bottom": 0.82, "gap_between_the_same_states_in_r²SCAN_eV": 2.77, "gap_between_the_same_states_with_bare_exchange_eV": 11.3, "band_gap_with_spin_orbit_eV": 4.09, "least_direct_gap_with_spin_orbit_eV": 4.14}, "ground_state": {"method": "r²SCAN", "program": "dft", "energy_above_hull_meV_per_atom": 0, "band_gap_eV": 2.77, "magnetic_order": "none"}, "notes_on_the_results": {"notes": ["Other k-points, in another valley or along a flat band, lie so near an edge in energy that whether the gap is direct is too close to tell. Taken at face value, the valence band is 0.03 eV lower at a point near k = (0.2, 0, 0) than at M.", "On 24 k-points, with the screening and the empty bands cut off at 100 eV, G₀W₀'s gap is an unconverged 4.03 eV. Extrapolating the mesh, from 8 and 24 points, changes that by 0.00 eV. Extrapolating the basis, by runs with harder PAW files and cutoffs of up to 260 eV on a coarser mesh, and by a remainder that is fitted to higher cutoffs in small cells, changes it by +0.06 eV. The numerical error is about ±0.05 eV, mostly from the basis.", "Spin–orbit coupling changes r²SCAN's gap by under 0.02 eV."]}, "run_times": {"this_property": ["G₀W₀@r²SCAN quasiparticle energies with their ground state, 4 runs (28 atoms): from 24 s (2 k-points, 912 bands, 100 eV screening cutoff) to 2.0 min (2 k-points, 1,795 bands, 165 eV screening cutoff) on 4 vCPUs (AMD EPYC), summing to 4.1 min.", "G₀W₀@r²SCAN quasiparticle energies with their ground state, 2 runs (28 atoms): 56 s (24 k-points, 912 bands, 100 eV screening cutoff) and 91 s (2 k-points, 3,429 bands, 260 eV screening cutoff) on 16 vCPUs (AMD EPYC).", "r²SCAN single point with band energies, 2 runs (28 atoms, 36 k-points): 19 s (bands at 1 k-point) and 22 s (bands at 4 k-points) on 4 vCPUs (AMD EPYC).", "r²SCAN+SOC single point with band energies (28 atoms, 36 k-points, with a search for the band edges over many further k-points): 28 s on 16 vCPUs (AMD EPYC).", "Together these used 66 vCPU-minutes."]}}